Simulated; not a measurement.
{"formula": "C12H8N4O", "space_group": "Fdd2", "property": "relaxed structure and formation energy", "method": {"name": "r²SCAN+rVV10", "program": "dft", "known_error": "On molecular and organic crystals with hydrogen in our tests, none with a Hubbard U, it put 14 formation energies 0.1 eV per atom below their measured enthalpies, and made volumes 5% too small, on average. Its competing phases and elements may have used any of our builds. Put on one zero, their energies agreed within 0.13 meV per atom in nine of ten, but about one magnetic run in fifty ended in another state."}, "notes": ["The hull is built from a list of measured and predicted phases of these elements, in the same method. Most of those were relaxed by a learned potential and then loosely by DFT, which in a few left the potential's cell as it was.", "The formation energy leaves out zero-point energy, which matters with so much hydrogen.", "The cohesive energy is relative to free atoms, and not to free molecules.", "An organic compound can lie far above the hull and still keep, since its bonds change only over high barriers.", "The groups are judged by their atoms' distances, and leave out bonds to metals.", "A label such as C1 counts that element's sites, in the structure's order.", "The formation energy is relative to graphite, H₂ molecules, O₂ molecules and N₂ molecules.", "Our list of phases has no other structure of this formula, so none was compared.", "In a crystal of molecules, the gap in r²SCAN+rVV10 was typically 35 to 45% narrower than by G₀W₀ in our tests."], "values": {"formation_energy_eV_per_atom": 0.086, "energy_above_hull_meV_per_atom": 351, "cohesive_energy_eV_per_atom": 5.24, "band_gap_eV": 3.59, "gap_is_direct": false, "least_direct_gap_eV": 3.62, "density_g_per_cm3": 1.43, "volume_Å3_per_atom": 10.39, "magnetic_order": "none", "covalent_groups_of_non_metals_per_formula_unit": {"C12H8N4O": 1}, "dimensions_of_bonding": 0, "is_polar": true, "nearest_neighbours_Å": {"C–H": 1.08, "C–N": 1.31, "O–N": 1.37}, "neighbours": {"C1, C2 and C5": "1 H at 1.08 Å and 2 C at 1.39 Å (C–C–C 118 to 119°)", "C3 and C6": "1 N at 1.31 to 1.34 Å and 2 C at 1.39 to 1.46 Å", "C4": "1 H at 1.09 Å, 1 N at 1.33 Å and 1 C at 1.39 Å (N–C–C 123°)", "H1, H2, H3 and H4": "1 C at 1.08 to 1.09 Å", "O": "2 N at 1.37 Å (111° apart)", "N1": "1 C at 1.31 Å and 1 O at 1.37 Å (C–N–O 106°)", "N2": "2 C at 1.33 and 1.34 Å (117° apart)"}, "lowest_mixture_of_other_formulas": [{"formula": "C", "share_of_atoms": 0.42}, {"formula": "NH4CH2O2N", "space_group": "Ibam", "share_of_atoms": 0.22, "formation_energy_eV_per_atom": -0.731, "structure_is_from": "the Materials Project"}, {"formula": "C3H6N6", "space_group": "P2_1/c", "share_of_atoms": 0.2, "formation_energy_eV_per_atom": -0.23}, {"formula": "NH3", "space_group": "P2_13", "share_of_atoms": 0.16, "formation_energy_eV_per_atom": -0.365, "structure_is_from": "the Materials Project"}], "energy_above_that_mixture_meV_per_atom": 351}, "structure": {"cell": {"a": 12.742, "b": 21.523, "c": 7.574}, "sites": [["C", "16b", 0.017, 0.1723, 0.007], ["C", "16b", 0.0322, 0.1308, 0.869], ["C", "16b", 0.0441, 0.4795, 0.8367], ["C", "16b", 0.0672, 0.2297, 1], ["C", "16b", 0.0968, 0.1481, 0.7299], ["C", "16b", 0.1072, 0.4567, 0.9848], ["H", "16b", -0.0051, 0.0857, 0.8682], ["H", "16b", 0.0323, 0.3393, 0.6187], ["H", "16b", 0.0575, 0.2632, 0.106], ["H", "16b", 0.1111, 0.1163, 0.6216], ["O", "8a", 0, 0, 0.0712], ["N", "16b", 0.0697, 0.4675, 0.6731], ["N", "16b", 0.1213, 0.4973, 0.1169]], "relaxed_in": "r²SCAN+rVV10", "before_relaxation": {"source": "a measured one from the Crystallography Open Database", "space_group": "Fdd2", "cell": {"a": 13.07, "b": 21.89, "c": 7.796}, "sites": [["C", "16b", 0.0263, 0.1713, 0], ["C", "16b", 0.044, 0.1314, 0.8695], ["C", "16b", 0.044, 0.4804, 0.8441], ["C", "16b", 0.0706, 0.2279, 0.9924], ["C", "16b", 0.1041, 0.1493, 0.7345], ["C", "16b", 0.1053, 0.457, 0.9871], ["H", "16b", 0.0155, 0.0925, 0.8718], ["H", "16b", 0.0149, 0.3397, 0.5923], ["H", "16b", 0.0589, 0.2547, 0.083], ["H", "16b", 0.1171, 0.1229, 0.6436], ["O", "8a", 0, 0, 0.0847], ["N", "16b", 0.0692, 0.4681, 0.6858], ["N", "16b", 0.1209, 0.4972, 0.1141]]}}, "measured": ["Measured at an unlisted temperature: a = 13.070 Å, b = 21.890 Å and c = 7.796 Å (Liu et al., Acta Crystallographica C, 2007; COD 2015785). The relaxed volume is 6.9% smaller. In the measured cell, the relaxed fractional coordinates put every atom but H within 0.16 Å of its measured place, and every H within 0.32 Å. A measured place of H is often rough, above all where it was found with X-rays, which hardly see H and put it too near the atom that it is bonded to."], "notes_on_the_results": {"notes": ["DFT reaches this structure both by itself and after a learned potential has taken the relaxation's first steps. No distortion of lower symmetry was looked for, except any that an order of spins or orbitals brings, so the crystal may be unstable against one.", "Its volume ends 7% smaller than in the measured structure from which it began. The calculation leaves out thermal and zero-point expansion.", "The strongest bonds, judged by their lengths, form separate C₁₂H₈ON₄ groups, and the shortest contact between those is H–O at 2.40 Å. Between atoms other than H it is C–O at 3.23 Å.", "No moments survive from a start with parallel spins.", "The band gap is indirect, from Γ to a point near k = (0.51, 0, 0). At their nearest, the two edges' k-points lie 0.25 Å⁻¹ apart. The least direct gap lies at a point near k = (0.4, 0, 0). Here k is in the reciprocal axes of the conventional cell."]}, "run_times": {"relaxation_and_ground_state": ["The learned potential PET-MAD, first guess at the structure, which DFT may not use (50 atoms): 17 s on 4 vCPUs (Intel Xeon).", "r²SCAN+rVV10 single point, 2 runs (50 atoms, spin-polarised): 13 s (15 k-points) and 15 s (3×3×3 k-mesh) on 16 vCPUs (AMD EPYC).", "r²SCAN+rVV10 relaxation, 4 runs (50 atoms): from 17 s (15 k-points, 6 steps) to 28 s (15 k-points, 14 steps) on 16 vCPUs (AMD EPYC), summing to 87 s.", "r²SCAN+rVV10 single point with band energies, 2 runs (50 atoms, 3×3×3 k-mesh): 15 s (bands at 13 k-points) and 17 s (bands at 28 k-points) on 16 vCPUs (AMD EPYC).", "Together these used 40 vCPU-minutes."]}}